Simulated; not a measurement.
{"formula": "NbCo5Ga4", "space_group": "P4/mmm", "property": "electric field gradients and quadrupole couplings", "method": {"name": "r²SCAN", "program": "dft", "known_error": "In our tests on 74 crystals, none a known magnet or with a U, 83 quadrupole couplings lay typically 10% from the measured ones, but small ones can be far off, and in four salts with nearly degenerate d orbitals Fe's Mössbauer splittings were mostly 1.6 to 3 times too large."}, "notes": ["The gradients are for atoms at rest. Vzz is the tensor's principal value of largest size. A coupling is the size of eQVzz/h, for the isotope's tabulated quadrupole moment Q (Stone, IAEA, INDC(NDS)-0833, 2021). A site's number counts its element's sites in the structure's order.", "The gradients are those of the magnetic state, whose order, uneven filling of the orbitals or slight distortion can give a site a gradient or an asymmetry that the structure's symmetry forbids. Where it makes a site's atoms differ, the largest is given. An NQR line leaves out the hyperfine field of that order, which would split it.", "The remaining notes are on the crystal's structure and ground state.", "r²SCAN puts the magnetic metals Cr, Fe and Co too low in energy beside many of their compounds, so one that has been made can seem unstable, most of all where that element is among its competing phases.", "r²SCAN can give a metal moments that are too large, or that the real one lacks, and can choose the wrong order."], "caution": "Some of these results are doubtful; see the notes after them.", "structure": {"cell": {"a": 2.883, "c": 14.81}, "sites": [["Nb", "1a", 0, 0, 0], ["Co", "1d", 0.5, 0.5, 0.5], ["Co", "2h", 0.5, 0.5, 0.1157], ["Co", "2h", 0.5, 0.5, 0.3104], ["Ga", "2g", 0, 0, 0.2116], ["Ga", "2g", 0, 0, 0.4041]], "relaxed_in": "r²SCAN", "starting_structure": "a calculated one from the Alexandria database"}, "values": {"sites": {"Nb": {"Vzz_1e21_V_per_m2": -3.27, "asymmetry": 0.15, "isotope": "93Nb", "quadrupole_coupling_size_MHz": 25.3, "highest_NQR_line_MHz": 4.21}, "Co1": {"Vzz_1e21_V_per_m2": 2.97, "asymmetry": 0.26, "isotope": "59Co", "quadrupole_coupling_size_MHz": 30.2, "highest_NQR_line_MHz": 6.42}, "Co2": {"Vzz_1e21_V_per_m2": 1.32, "asymmetry": 0.79, "isotope": "59Co", "quadrupole_coupling_size_MHz": 13.4, "highest_NQR_line_MHz": 2.69}, "Co3": {"Vzz_1e21_V_per_m2": 1.95, "asymmetry": 0.75, "isotope": "59Co", "quadrupole_coupling_size_MHz": 19.8, "highest_NQR_line_MHz": 4.0}, "Ga1": {"Vzz_1e21_V_per_m2": -1.72, "asymmetry": 0.54, "Vzz_axis": "along c", "isotope": "69Ga", "quadrupole_coupling_size_MHz": 7.12, "highest_NQR_line_MHz": 3.73}, "Ga2": {"Vzz_1e21_V_per_m2": -0.9, "asymmetry": 0.09, "Vzz_axis": "at right angles to c", "isotope": "69Ga", "quadrupole_coupling_size_MHz": 3.73, "highest_NQR_line_MHz": 1.87}}}, "ground_state": {"method": "r²SCAN", "program": "dft", "energy_above_hull_meV_per_atom": 67, "magnetic_order": "antiferromagnetic"}, "notes_on_the_results": {"notes": ["By Löwdin's projections, Ga1's p orbital along the axis of Vzz holds 0.90 electrons, and the two across it 0.82 each on average; Ga2's p orbital along the axis of Vzz holds 0.83 electrons, and the two across it 0.81 each on average. These counts move charge from anions to cations, so they compare only between sites with like neighbours, and to about 0.03 electron. In our tests an imbalance of under 0.2 electron followed the gradient poorly.", "At Nb, Co1, Co2 and Co3, a coarser mesh of k-points may change the gradient by up to a quarter, or by 0.04 × 10²¹ V/m² where it is small.", "The remaining notes are on the crystal's structure and ground state.", "In its magnetic order, a distortion strains the crystal by up to 2.5%, which is averaged out in the structure that is given."]}, "run_times": {"this_property": ["r²SCAN single point with electric field gradients, 2 runs (20 atoms, spin-polarised): 1.9 min (360 k-points) and 3.3 min (880 k-points) on 16 vCPUs (AMD EPYC).", "r²SCAN single point (20 atoms, 392 k-points, spin-polarised): 3.1 min on 16 vCPUs (AMD EPYC).", "Together these used 2.2 vCPU-hours."]}}